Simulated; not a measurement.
{"formula": "La4Zn3Al", "space_group": "R-3m", "property": "orbital make-up of the electronic states", "method": {"name": "r²SCAN, with Löwdin's projections of the states", "program": "our DFT code", "known_error": "In our tests on 61 crystals, our DFT code and VASP agreed within 0.05 eV on a centre and 1 point on a share nine times in ten, but another choice of orbitals often changes a share by 10 to 60% of itself, and typically moves a centre by 0.1 eV, or by 0.3 for an early metal's d and 0.7 for a metal's p."}, "notes": ["Our DFT code projects the states on free atoms' orbitals, made orthogonal by Löwdin's method, and our own script averages over energy, so counts and shares are approximate.", "A shell's centre is the mean energy of the middle 80% of its filled states, over all its element's atoms, and its marks are the means around their 10% and 90% points. Its count includes its share of the bonds, so a formally empty shell has one too.", "In our tests against measurement (in arXiv:1505.05245 and arXiv:2007.11150), r²SCAN put the d states of Zn and Cd 1.6 to 3.2 eV too high.", "Energies are from the Fermi level, and states are counted down to −12 eV, or −17 for La 5d, Zn 3d and Al 3p. A shell may have gaps between its marks, so its centre is a mean and needn't be a level. Weight in a distant band can pull a mark far out, and the centre too.", "Densities of states are of both spins, and are converged to about 5%, except beside narrow peaks and in dips. Those at the Fermi level are averaged over about 0.1 eV, so beside a steep edge they take in its tail.", "The rest of the states lies in shells that aren't named, such as most elements' outer s, or in no orbital, as between the atoms. Most metals' empty p shells aren't projected on, so their neighbours' counts and shares take in part of that weight.", "The d shell of La is wide enough to take in part of the neighbours' states, so its weight in the filled states and at the Fermi level can be too high.", "The f shell of La is empty in the free atom, so its count is mixed in from other states, and its weight in the filled states and at the Fermi level depends much on the projection."], "structure": {"cell": {"a": 5.331, "c": 26.129}, "sites": [["La", "6c", 0, 0, 0.1232], ["La", "6c", 0, 0, 0.3731], ["Zn", "3a", 0, 0, 0], ["Zn", "6c", 0, 0, 0.2481], ["Al", "3b", 0, 0, 0.5]], "relaxed_in": "r²SCAN", "starting_structure": "a calculated one from the Alexandria database"}, "values": {"filled_shells": {"La 5d": {"electrons_per_atom": 2.6, "centre_eV": -1.61, "lower_mark_eV": -4.4, "upper_mark_eV": -0.2}, "La 4f": {"electrons_per_atom": 0.2, "centre_eV": -0.94, "lower_mark_eV": -3.6, "upper_mark_eV": -0.1}, "Zn 3d": {"electrons_per_atom": 9.9, "centre_eV": -7.2, "lower_mark_eV": -7.3, "upper_mark_eV": -7.1}, "Al 3p": {"electrons_per_atom": 2.1, "centre_eV": -1.33, "lower_mark_eV": -3.2, "upper_mark_eV": -0.4}}, "states_at_the_fermi_level_per_eV_per_atom": 1.06, "mean_states_per_eV_per_atom_in_ranges_from_the_fermi_level": {"−1.5 to 0 eV": 0.85, "−0.3 to 0 eV": 0.95, "0 to 0.3 eV": 1.05, "0 to 1.5 eV": 1.02}, "shares_at_the_fermi_level_percent": {"La 5d": 69, "Al 3p": 8, "La 4f": 7, "Zn 3d": 1, "the rest": 16}, "states_at_the_fermi_level_per_eV_per_atom_of_its_element": {"La 5d": 1.47, "La 4f": 0.15, "Zn 3d": 0.019, "Al 3p": 0.64}}, "ground_state": {"method": "r²SCAN", "program": "our DFT code", "energy_above_hull_meV_per_atom": 24, "magnetic_order": "none"}, "notes_on_the_results": {"notes": ["Within 1.5 eV of the Fermi level the density of states, per eV and atom and averaged over about 0.1 eV, is highest (2.05) at +1.15 eV. Within 1.5 eV of the Fermi level it is lowest (0.19) at +0.55 eV."]}, "run_times": {"this_property": ["Our DFT code, r²SCAN single point with density of states (8 atoms, 8×8×8 k-mesh, 15×15×15 k-mesh for the density of states): 30 s on 16 vCPUs (AMD EPYC)."]}}